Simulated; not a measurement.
{"formula": "Rb2PuO2Br4", "space_group": "C2/m", "property": "magnetic ground state among collinear orders", "method": {"name": "r²SCAN+U (U = 1 eV on Pu)", "program": "dft", "known_error": "Our tests don't give its error for the magnetic order of a compound of Np or Pu, and it can choose the wrong order, or give one to a crystal that really has none."}, "notes": ["The moments are spins alone, and a site's is that within a sphere whose radius is about 0.4 of its atom's shortest bond.", "The values with spin–orbit coupling rest on a further run, with no atom moved and the spins started along c. All the others leave it out. A small change in an actinide's spin doesn't show that the coupling matters little.", "The moments on plutonium are the spins alone, without the orbital moment, which opposes the spin and is usually as large or larger. The real moments on plutonium, and their order, may be quite different, or they may vanish."], "caution": "Some of these results are doubtful; see the notes after them.", "structure": {"cell": {"a": 12.071, "b": 7.982, "c": 5.908, "beta": 89.77}, "sites": [["Rb", "4i", 0.3527, 0, 0.2638], ["Pu", "2a", 0, 0, 0], ["O", "4i", 0.1027, 0, 0.795], ["Br", "8j", 0.1143, 0.2565, 0.238]], "relaxed_in": "r²SCAN+U (U = 1 eV on Pu)", "starting_structure": "a calculated one, made by putting other elements into a structure from the Materials Project or the Crystallography Open Database and relaxing it with the learned potential PET-OMat"}, "values": {"magnetic_order": "ferromagnetic", "kind_of_order_is_decided_in_this_method": false, "net_moment_μB_per_formula_unit": 2.0, "magnetisation_T": 0.082, "site_moments_μB": {"Pu": 1.63, "O": -0.11}, "with_spin_orbit": {"sizes_of_spin_moments_μB": {"Pu": 1.51}, "net_spin_moment_μB_per_formula_unit": 1.89}, "without_it_on_the_same_k_points": {"sizes_of_spin_moments_μB": {"Pu": 1.63}, "net_spin_moment_μB_per_formula_unit": 2.0}, "list_of_orders": [{"order": "spins opposed in all of the Pu–Pu pairs at 5.91 Å and all at 7.24 Å", "energy_meV_per_magnetic_atom": -0.2}, {"order": "spins opposed in all of the Pu–Pu pairs at 5.91 Å and none at 7.24 Å", "energy_meV_per_magnetic_atom": -0.1}, {"order": "spins opposed in none of the Pu–Pu pairs at 5.91 Å and half at 7.24 Å", "energy_meV_per_magnetic_atom": -0.1}, {"order": "spins opposed in all of the Pu–Pu pairs at 5.91 Å and half at 7.24 Å", "energy_meV_per_magnetic_atom": -0.1}, {"order": "parallel spins", "energy_meV_per_magnetic_atom": 0}]}, "ground_state": {"method": "r²SCAN+U", "program": "dft", "energy_above_hull_meV_per_atom": 103}, "notes_on_the_results": {"notes": ["By their coarse meshes of k-points, the list's energies can be several meV off.", "The lowest orders that were compared lie within 1 meV per magnetic atom of each other, so in this method the crystal would order only below about 10 K, if at all, unless other pairs of spins couple more strongly.", "The magnetic order is undecided, since the lowest states are too close to rank with confidence. One of them has opposed spins and no net moment, and the values are for another.", "No state is clearly lower than this one, of those found from seven collinear starts. The list's distances and energies, per Pu, are from rougher runs with fewer k-points, on the structure relaxed from parallel spins. With the full k-points, and relaxed only where that promised a gain, the best other state lies 0.1 meV per Pu lower. That is so slight that parallel spins are shown by convention. The gap depends on the order: in r²SCAN+U and on the same k-points, another state, with opposed spins and no net moment, has a gap that is 0.07 eV wider. In the rougher runs, an opposed order at −0.1 meV per Pu has a gap in r²SCAN+U that is 0.14 eV wider than parallel spins'. The list leaves out further states, from 0.0 up.", "The electrons with a U may settle in several states, and this is the lowest that a search found in this cell."]}}